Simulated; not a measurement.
{"formula": "Zr3Au2Zn9", "space_group": "Immm", "property": "plasma frequency and Fermi velocity", "method": {"name": "r²SCAN", "program": "The DFT code and BoltzTraP2 26.3.1", "known_error": "In our tests on 28 metals, its plasma frequencies missed the measured ones by 13% in the median and were mostly too high, most of all in the magnets Fe and FeSn, at 1.7 and 2.6 times the measured."}, "notes": ["BoltzTraP2 interpolated the bands from 1106 irreducible k-points. The sums over the Fermi surface are at 300 K, without spin–orbit coupling. The plasma frequency is Drude's, unscreened. All electrons are taken to have one mean free path λ, which isn't calculated. Correlations that make electrons heavier are left out."], "values": {"plasma_frequency_eV": 3.28, "rms_fermi_velocity_1e5_m_per_s": 4.06, "resistivity_times_mean_free_path_1e-16_ohm_m2": 20.5, "lowest_plasma_frequency_eV": 2.79, "highest_plasma_frequency_eV": 3.87, "resistivity_times_mean_free_path_along_best_axis_1e-16_ohm_m2": 15.8, "resistivity_times_mean_free_path_along_worst_axis_1e-16_ohm_m2": 25.8}, "structure": {"cell": {"a": 4.195, "b": 8.882, "c": 12.256}, "sites": [["Zr", "2a", 0, 0, 0], ["Zr", "4i", 0, 0, 0.2901], ["Au", "4h", 0, 0.1751, 0.5], ["Zn", "2d", 0.5, 0, 0.5], ["Zn", "8l", 0, 0.2788, 0.143], ["Zn", "8l", 0, 0.3667, 0.3427]], "relaxed_in": "r²SCAN", "starting_structure": "a calculated one from the Alexandria database"}, "ground_state": {"method": "r²SCAN", "program": "dft", "energy_above_hull_meV_per_atom": 25, "magnetic_order": "none"}, "notes_on_the_results": {"notes": ["The plasma frequency is 3.87 eV along a, 3.09 along c and 2.79 along b, with a root mean square of 3.28. On their own k-mesh, these sums have 0.41 states per eV and atom at the Fermi level.", "The resistivity times λ is 15.8 × 10⁻¹⁶ Ω m² along a, 22.5 along c and 25.8 along b, with a harmonic mean of 20.5."]}, "run_times": {"this_property": ["r²SCAN single point with band energies, 7 runs (14 atoms, 288 k-points): from 13 s (bands at 64 k-points) to 43 s (bands at 320 k-points) on 16 vCPUs (AMD EPYC), summing to 3.5 min.", "BoltzTraP2, band interpolation and Boltzmann transport, 4 runs (14 atoms, 7 bands): from 2 s (64 irreducible k-points) to 9 s (1,106 irreducible k-points) on 4 vCPUs (Intel Xeon), summing to 17 s.", "Together these used 56 vCPU-minutes."]}}